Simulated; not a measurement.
{"formula": "Sr2ZnBiP", "space_group": "P2_1/m", "property": "point defect", "of": {"defect": "Sr on Zn's site"}, "method": {"name": "HSE06 supercell at one k-point, with the atoms held where r²SCAN+rVV10 left them after a search in PBEsol, and corrected for its size", "program": "VASP 6.6.1, with our DFT code for the band gap and the permittivities, and pydefect 0.10.1 for the correction"}, "notes": ["Charges from +2 to −2 were calculated, in a supercell of 50 atoms whose images lie 11.2 Å apart. There, at one mean-value k-point, away from Γ, VASP relaxed 17 defect structures with PBEsol, and then, with r²SCAN+rVV10, the best at each charge that the defect held. A relaxation stops, often at its first step in the second functional, once it is predicted to gain under 4 meV more in the first or 8 meV in the second, and that gain is counted. One that runs out of steps may have up to 50 meV left. The size correction (after Kumagai and Oba) uses a static permittivity of 13 to 20 by axis.", "An electron that might trap itself beside it wasn't sought. Only the nearest neighbours are listed, so longer bonds may be left out.", "The remaining notes are on the crystal's structure and ground state.", "Without spin–orbit coupling, the gap in r²SCAN+rVV10 of a compound of Pb, Bi or Po can be far wider than the real one, as it is in PbTe and Bi₂Te₃.", "With spin–orbit coupling a gap in r²SCAN+rVV10 is usually too narrow, so it needn't be nearer the real one than the gap without."], "values": {"host_band_gap_eV": 0.84, "stable_charges": [0], "transition_levels": []}, "structure": {"cell": {"a": 7.585, "b": 4.484, "c": 9.378, "beta": 106.74}, "sites": [["Sr", "2e", 0.1946, 0.25, 0.3932], ["Sr", "2e", 0.2259, 0.25, 0.9733], ["Zn", "2e", 0.5191, 0.25, 0.74], ["Bi", "2e", 0.6938, 0.25, 0.3014], ["P", "2e", 0.8286, 0.25, 0.8235]], "relaxed_in": "r²SCAN+rVV10", "starting_structure": "a calculated one from the Alexandria database"}, "ground_state": {"method": "r²SCAN+rVV10", "program": "our DFT code", "energy_above_hull_meV_per_atom": 3, "magnetic_order": "none"}, "notes_on_the_results": {"notes": ["VASP then ran HSE06 on one of the defect's structures and on the perfect cell, with the atoms held. Those are the states that were stable in r²SCAN or might become so, and the hybrid hasn't tested any other charge. The valence-band top is the perfect cell's highest level, moved by r²SCAN's step from its k-point to the true top, and the gap of 0.8 eV is HSE06's by our DFT code. These values leave out spin–orbit coupling, which narrows the ground state's gap by 0.14 eV.", "The defect is neutral at every Fermi level, with no level found in the gap. No positive state was found to be stable in the gap. No negative state was found to be stable in the gap.", "Counting from the valence-band top, the study from r²SCAN+rVV10's energies, in the same gap, has no level in the gap.", "At a charge of 0, it has 1 P at 2.78 Å, 3 Bi at 3.20 to 3.48 Å and 1 Sr at 3.24 Å, where Zn had 1 P at 2.25 Å and 2 Bi at 2.73 Å, and lies 1.3 Å off the site."], "on_the_method": {"known_error": "This sort of defect wasn't checked systematically, but donors' levels deeper than 0.1 eV were 0.3 eV from measured ones on average, and anion vacancies' 0.5 eV."}}, "run_times": {"this_property": ["Our DFT code, r²SCAN single point, 2 runs (10 atoms): 10 s (36 k-points) and 22 s (120 k-points) on 4 vCPUs (AMD EPYC).", "Our DFT code, r²SCAN single point with band energies (10 atoms, 72 k-points, bands at 134 k-points): 13 s on 16 vCPUs (AMD EPYC).", "Our DFT code, r²SCAN single point with band energies, 2 runs (10 atoms, 72 k-points): 16 s (bands at 16 k-points) and 16 s (bands at 15 k-points) on 4 vCPUs (AMD EPYC).", "Our DFT code, HSE06 single point with band energies (10 atoms, 50 k-points, bands at 1 k-point): 1.7 min on 16 vCPUs (AMD EPYC).", "Our DFT code, r²SCAN single point with band energies (10 atoms, 72 k-points, bands at 4 k-points): 19 s on 4 vCPUs (Intel Xeon).", "Our DFT code, r²SCAN DFPT Γ-point phonons, permittivity and Born charges with their ground state (10 atoms, 120 k-points, further k-points of its own for the field's response): 1.9 min on 16 vCPUs (AMD EPYC).", "pydefect, finite-size charge corrections, 14 runs: 2 s each on 4 vCPUs, summing to 28 s.", "Its runs, timed or not, include those on the perfect crystal, and the semilocal search for the defect's structures."]}}